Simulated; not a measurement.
{"formula": "Ru2GeSb", "space_group": "Pmc2_1", "property": "electric field gradients and quadrupole couplings", "method": {"name": "r²SCAN", "program": "dft", "known_error": "In our tests on 74 crystals, 83 quadrupole couplings of various elements lay typically 10% from the measured ones, and within 25% four times in five, though small ones can be far off."}, "notes": ["The gradients are for atoms at rest. Vzz is the tensor's principal value of largest size. A coupling is the size of eQVzz/h, for the isotope's tabulated quadrupole moment Q (Stone, IAEA, INDC(NDS)-0833, 2021). A site's number counts its element's sites in the structure's order.", "Spin–orbit coupling is left out, which can move the gradients at and beside Sb. In our tests it moved some heavy elements' by next to nothing, and Bi's in Bi₂Se₃ by over half."], "caution": "Some of these results are doubtful; see the notes after them.", "values": {"sites": {"Ru1": {"Vzz_1e21_V_per_m2": 6.93, "asymmetry": 0.35, "isotope": "101Ru", "quadrupole_coupling_size_MHz": 77.1, "highest_NQR_line_MHz": 22.6}, "Ru2": {"Vzz_1e21_V_per_m2": 7.98, "asymmetry": 0.26, "isotope": "101Ru", "quadrupole_coupling_size_MHz": 88.8, "highest_NQR_line_MHz": 26.3}, "Ge": {"Vzz_1e21_V_per_m2": -13.7, "asymmetry": 0.32, "isotope": "73Ge", "quadrupole_coupling_size_MHz": 64.7, "highest_NQR_line_MHz": 10.7}, "Sb": {"Vzz_1e21_V_per_m2": -16.8, "asymmetry": 0.84, "Vzz_axis": "at 39° to its shortest bond (to Ru)", "isotope": "121Sb", "quadrupole_coupling_size_MHz": 220, "highest_NQR_line_MHz": 59.7}}}, "structure": {"cell": {"a": 3.206, "b": 6.796, "c": 6.095}, "sites": [["Ru", "2a", 0, 0.0682, 0], ["Ru", "2b", 0.5, 0.4664, 0.0139], ["Ge", "2a", 0, 0.324, 0.7252], ["Sb", "2b", 0.5, 0.1889, 0.3207]], "relaxed_in": "r²SCAN", "starting_structure": "a calculated one from the Open Quantum Materials Database"}, "ground_state": {"method": "r²SCAN", "program": "dft", "energy_above_hull_meV_per_atom": 86, "magnetic_order": "none"}, "notes_on_the_results": {"notes": ["By Löwdin's projections, Sb's p orbital along the axis of Vzz holds 1.15 electrons, and the two across it 1.00 each on average. These counts move charge from anions to cations, so they compare only between sites with like neighbours, and to about 0.03 electron. In our tests an imbalance of under 0.2 electron followed the gradient poorly.", "At Ru1, Ru2 and Ge, a coarser mesh of k-points may change the gradient by up to a quarter, or by 0.04 × 10²¹ V/m² where it is small.", "Where the asymmetry is near 1, Vzz's sign and axis say little."]}, "run_times": {"this_property": ["r²SCAN single point with electric field gradients, 2 runs (8 atoms): 14 s (1,440 k-points) and 67 s (2,808 k-points) on 16 vCPUs.", "r²SCAN single point (8 atoms, 660 k-points): 2.0 min on 4 vCPUs (Intel Xeon).", "Together these used 29 vCPU-minutes."]}}